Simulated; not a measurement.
{"material": "amorphous As₂₉Ge₂₂Sb₁₀Te₃₉", "family": "selector and phase-change alloys", "design": {"base": "Te", "second": "Sb", "second_percent": 10, "third": "Ge", "third_percent": 22, "fourth": "As", "fourth_percent": 29}, "nominal_atomic_percent": {"As": 29.0, "Ge": 22.0, "Sb": 10.0, "Te": 39.0}, "method": "One cell of this glass, which learned potentials quenched from the melt and DFT then relaxed. One cell's values scatter about the glass's. The melts were cooled under a load, which was chosen to bring six trial glasses near their measured densities. So fast a quench leaves more disorder than a real glass has, and the composition may really crystallise or unmix. VASP then calculated the cells in r²SCAN+rVV10 at one k-point, without spin. A cell counts as relaxed if no force is over 0.15 eV/Å. A learned potential proposes how the ions follow a strain or a field, and directions in which it slides are pinned. That can leave one cell's modulus a fifth too high. The moduli are Voigt's averages, an upper bound. Neighbours are counted within 0.4 Å of the sum of their covalent radii but not across four-membered rings, and their means are over the atoms. The mean bond length averages each kind of bond's median. The formation energy is from the elements' crystals and molecules, whose runs had their own cutoff and k-meshes, with no correction. The electrons' responses are plain r²SCAN's. The spectrum is of independent electrons on a finer mesh, with the empty bands raised by HSE06's shift. Tauc's line is fitted where α is 100,000 to 400,000 per cm. The index is at 1550 nm, from that spectrum alone. The index leaves out the defects' absorption, below the Tauc gap or under 0.25 eV in r²SCAN. A nearly gapless cell's index can be a fifth from the others'.", "check_against_measurements": {"summary": "Against measurements on chalcogenide films and glasses, this method's mean error, and its root-mean-square error in a change, were: density 3% low and 4% (32 cases, and 1 with no value); Young's modulus 14% low and 20% (32 cases); index 7% high and 11% (18 cases); dielectric constant κ 4% high and 24% (8 cases, and 2 with no value); Tauc gap 22% low and 29% (27 cases). Over amorphous materials of all sorts, they were 1% high and 2% for 50 bond lengths, and 1% high and 13% for 53 coordination numbers. Between like materials the Tauc gap did no better than predicting no change. There were too few cases to judge dielectric constant κ. No formation energy or thermal conductivity was compared.", "properties": {"density": {"bar": "met", "least_change_taken_as_resolved": "10%"}, "Young's modulus": {"bar": "missed, with an error in a change of 20%, against a bar of 13% and 44% for predicting no change", "least_change_taken_as_resolved": "22%"}, "refractive index": {"bar": "missed, with an error in a change of 11%, against a bar of 3.5% and 22% for predicting no change", "least_change_taken_as_resolved": "13%"}, "mean bond length": {"bar": "missed, with an error in a change of 2.7% among films, against a bar of 2% and 22% for predicting no change", "least_change_taken_as_resolved": "4%"}, "mean coordination number": {"bar": "missed, with an error in a change of 13% (15% among films), against a bar of 10% and 69% for predicting no change", "least_change_taken_as_resolved": "17%"}}, "failed": {"Tauc gap, between like materials": "an error in a change of 29%, against a bar of 9% and 24% for predicting no change"}}, "atoms_in_the_cell": {"As": 28, "Ge": 21, "Sb": 10, "Te": 38}, "density_g_per_cm3": 5.311, "youngs_modulus_gpa": 25.938, "mean_coordination": 2.804, "mean_bond_length_angstrom": 2.63, "formation_energy_ev_per_atom": 0.069, "static_dielectric_constant": 24.149, "refractive_index": 4.438, "tauc_gap_ev": 0.57, "bulk_modulus_gpa": 19.143, "shear_modulus_gpa": 10.178, "electronic_dielectric_constant": 15.696, "hse06_gap_between_levels_at_gamma_ev": 0.786, "failures": [], "structure_from_the_learned_potential": {"cubic_cell_side_angstrom": 14.441, "positions_angstrom": {"As": [[5.45, 13.467, 11.126], [4.912, 0.572, 13.007], [11.389, 13.522, 14.191], [2.662, 1.15, 12.206], [10.867, 6.314, 3.108], [9.85, 12.986, 2.875], [3.421, 1.026, 2.936], [8.152, 14.01, 10.35], [14.406, 3.142, 4.789], [13.228, 7.089, 11.01], [1.522, 11.701, 6.033], [13.888, 13.518, 8.804], [0.677, 5.467, 5.083], [7.472, 13.721, 14.249], [13.615, 8.496, 5.135], [2.703, 9.817, 7.38], [11.764, 14.322, 2.097], [13.441, 8.956, 0.989], [9.267, 2.356, 7.771], [4.545, 11.19, 8.298], [9.323, 12.313, 0.541], [13.998, 11.419, 7.541], [7.839, 7.442, 5.616], [13.905, 2.883, 11.587], [11.476, 9.702, 5.341], [0.921, 10.182, 9.157], [10.223, 0.904, 13.051], [11.672, 9.595, 7.792]], "Ge": [[6.475, 4.652, 0.566], [7.576, 0.664, 8.283], [5.511, 4.289, 7.588], [1.917, 1.493, 4.883], [7.273, 8.165, 2.229], [13.114, 0.451, 6.868], [10.808, 2.154, 2.057], [9.545, 7.577, 1.429], [0.757, 10.142, 4.2], [3.786, 0.88, 6.578], [3.937, 7.595, 8.692], [4.71, 13.007, 6.616], [13.046, 7.498, 2.949], [1.635, 13.73, 13.534], [4.42, 9.573, 5.16], [11.763, 2.782, 12.867], [6.308, 11.927, 12.937], [7.762, 11.708, 9.276], [10.202, 7.825, 8.565], [1.892, 2.491, 14.162], [10.287, 7.525, 5.177]], "Sb": [[6.27, 7.955, 12.673], [2.153, 10.012, 13.696], [12.675, 4.656, 9.927], [14.165, 7.82, 8.584], [10.807, 0.159, 10.573], [3.137, 12.267, 10.327], [10.523, 0.728, 5.93], [11.22, 11.797, 11.19], [4.193, 4.324, 11.514], [7.997, 0.413, 3.569]], "Te": [[3.488, 12.292, 0.295], [0.001, 14.054, 4.73], [10.414, 11.831, 8.412], [3.34, 3.371, 1.685], [5.155, 1.707, 8.763], [1.831, 5.997, 9.188], [0.186, 0.764, 0.672], [7.809, 3.903, 6.216], [3.077, 4.547, 5.369], [5.331, 1.953, 4.528], [3.816, 9.392, 11.47], [6.016, 5.762, 9.892], [14.115, 2.792, 7.359], [12.213, 3.886, 0.739], [8.604, 6.096, 13.912], [2.738, 8.695, 3.279], [7.285, 9.729, 4.333], [7.334, 13.19, 6.443], [10.238, 4.074, 11.182], [6.221, 13.199, 2.072], [10.776, 7.982, 11.083], [4.626, 6.746, 6.193], [11.169, 5.899, 7.1], [1.879, 0.09, 8.89], [7.725, 8.401, 8.08], [4.027, 12.196, 4.278], [8.512, 10.731, 11.814], [13.972, 11.267, 2.176], [8.31, 2.266, 1.415], [4.327, 6.144, 13.746], [6.377, 2.637, 12.163], [6.2, 5.953, 2.938], [11.077, 3.087, 4.499], [0.443, 5.746, 2.473], [0.716, 4.564, 13.128], [0.226, 11.776, 12.491], [10.972, 9.432, 0.24], [6.017, 9.657, 0.485]]}}, "structure_relaxed_by_dft": {"cubic_cell_side_angstrom": 14.47, "positions_angstrom": {"As": [[5.489, 13.441, 11.16], [4.943, 0.506, 13.061], [11.428, 13.445, 14.272], [2.631, 1.04, 12.327], [10.927, 6.33, 3.079], [9.87, 13.009, 2.905], [3.456, 0.972, 2.887], [8.237, 14.123, 10.428], [0.056, 3.103, 4.629], [13.31, 7.104, 11.04], [1.476, 11.808, 6.005], [13.927, 13.599, 8.803], [0.704, 5.479, 4.91], [7.522, 13.703, 14.186], [13.612, 8.511, 5.124], [2.643, 9.909, 7.372], [11.79, 14.324, 2.125], [13.443, 9.095, 0.976], [9.229, 2.469, 7.806], [4.544, 11.209, 8.282], [9.332, 12.249, 0.593], [13.951, 11.503, 7.515], [7.799, 7.435, 5.63], [13.988, 2.82, 11.593], [11.442, 9.702, 5.301], [0.845, 10.251, 9.151], [10.288, 0.839, 13.149], [11.651, 9.636, 7.769]], "Ge": [[6.458, 4.544, 0.637], [7.614, 0.702, 8.332], [5.412, 4.334, 7.663], [1.898, 1.386, 4.834], [7.267, 8.095, 2.271], [13.102, 0.55, 6.899], [10.886, 2.164, 2.06], [9.538, 7.552, 1.436], [0.668, 10.238, 4.209], [3.777, 0.928, 6.634], [4.03, 7.708, 8.769], [4.707, 13.087, 6.664], [13.071, 7.572, 2.905], [1.647, 13.696, 13.731], [4.43, 9.703, 5.139], [11.876, 2.702, 12.941], [6.352, 11.834, 12.919], [7.764, 11.79, 9.41], [10.164, 7.872, 8.565], [1.876, 2.469, 14.209], [10.271, 7.5, 5.181]], "Sb": [[6.338, 7.891, 12.775], [2.117, 9.925, 13.709], [12.77, 4.637, 9.977], [14.275, 7.8, 8.612], [10.907, 0.139, 10.647], [3.178, 12.257, 10.348], [10.503, 0.857, 5.966], [11.305, 11.776, 11.099], [4.172, 4.369, 11.514], [7.993, 0.411, 3.516]], "Te": [[3.38, 12.162, 0.487], [14.305, 14.106, 4.701], [10.373, 11.894, 8.387], [3.39, 3.338, 1.668], [5.208, 1.728, 8.826], [1.976, 6.058, 9.334], [0.122, 0.784, 0.725], [7.684, 3.893, 6.233], [3.12, 4.657, 5.278], [5.312, 1.955, 4.51], [3.843, 9.395, 11.516], [6.037, 5.832, 9.951], [14.186, 2.902, 7.213], [12.354, 3.883, 0.76], [8.562, 6.007, 13.968], [2.683, 8.815, 3.307], [7.399, 9.725, 4.326], [7.337, 13.267, 6.492], [10.342, 4.019, 11.232], [6.233, 13.282, 1.97], [10.814, 7.919, 11.101], [4.612, 6.848, 6.217], [11.137, 5.924, 7.134], [1.904, 0.1, 8.888], [7.668, 8.505, 8.071], [4.019, 12.285, 4.301], [8.646, 10.738, 11.867], [13.802, 11.384, 2.25], [8.388, 2.267, 1.368], [4.322, 6.126, 13.784], [6.313, 2.605, 12.208], [6.221, 5.856, 3.005], [11.097, 3.156, 4.488], [0.524, 5.91, 2.329], [0.741, 4.548, 13.098], [0.306, 11.804, 12.517], [11.01, 9.285, 0.092], [6.128, 9.636, 0.518]]}}, "run_times": ["melt and quench on a learned NEP in LAMMPS, and an anneal on PET-MAD-S 1.6, 6 runs (97 to 103 atoms): 1,087 to 2,005 s each on 4 vCPUs (AMD EPYC).", "r²SCAN+rVV10 relaxation in VASP, 6 runs (97 to 103 atoms): 511 to 1,121 s each on 16 vCPUs (AMD EPYC).", "r²SCAN response to a field in VASP, 3 runs (97 to 103 atoms): 1,778 to 3,628 s each on 16 vCPUs (AMD EPYC, Intel Xeon).", "r²SCAN+rVV10 force constants in VASP, 3 runs (97 to 103 atoms): 539 to 649 s each on 16 vCPUs (AMD EPYC, Intel Xeon).", "r²SCAN+rVV10 elastic constants in VASP, 6 runs (97 to 103 atoms): 588 to 1,578 s each on 16 vCPUs (AMD EPYC, Intel Xeon).", "HSE06 levels in VASP, 4 runs (97 to 103 atoms): 175 to 277 s each on 16 vCPUs (AMD EPYC).", "r²SCAN optical spectrum in VASP, 4 runs (97 to 103 atoms): 337 to 862 s each on 16 vCPUs (AMD EPYC, Intel Xeon).", "r²SCAN response to a field in VASP, with no result: 7,732 s on 16 vCPUs (AMD EPYC)."]}